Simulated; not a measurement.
{"formula": "Y4ZrSb5", "space_group": "I4/mmm", "property": "orbital make-up of the electronic states", "method": {"name": "r²SCAN+rVV10, with Löwdin's projections of the states", "program": "our DFT code", "known_error": "In our tests on 61 crystals, our DFT code and VASP agreed within 0.05 eV on a centre and 1 point on a share nine times in ten, but another choice of orbitals often changes a share by 10 to 60% of itself, and typically moves a centre by 0.1 eV, or by 0.3 for an early metal's d and 0.7 for a metal's p."}, "notes": ["Our DFT code projects the states on free atoms' orbitals, made orthogonal by Löwdin's method, and our own script averages over energy, so counts and shares are approximate.", "A shell's centre is the mean energy of the middle 80% of its filled states, over all its element's atoms, and its marks are the means around their 10% and 90% points. Its count includes its share of the bonds, so a formally empty shell has one too.", "Energies are from the Fermi level, and states are counted down to −17 eV. A shell may have gaps between its marks, so its centre is a mean and needn't be a level. Weight in a distant band can pull a mark far out, and the centre too.", "Densities of states are of both spins, and are converged to about 5%, except beside narrow peaks and in dips. Those at the Fermi level are averaged over about 0.1 eV, so beside a steep edge they take in its tail.", "The rest of the states lies in shells that aren't named, such as most elements' outer s, or in no orbital, as between the atoms. Most metals' empty p shells aren't projected on, so their neighbours' counts and shares take in part of that weight.", "The d shell of Y is wide enough to take in part of the neighbours' states, so its weight in the filled states and at the Fermi level can be too high.", "These states are calculated without spin–orbit coupling, which would split Sb 5p."], "structure": {"cell": {"a": 4.315, "c": 30.496}, "sites": [["Y", "4e", 0, 0, 0.1986], ["Y", "4e", 0, 0, 0.4007], ["Zr", "2a", 0, 0, 0], ["Sb", "2b", 0, 0, 0.5], ["Sb", "4e", 0, 0, 0.0966], ["Sb", "4e", 0, 0, 0.3001]], "relaxed_in": "r²SCAN+rVV10", "starting_structure": "a calculated one from the Alexandria database"}, "values": {"filled_shells": {"Y 4d": {"electrons_per_atom": 2.0, "centre_eV": null, "lower_mark_eV": null, "upper_mark_eV": -1.2}, "Zr 4d": {"electrons_per_atom": 2.9, "centre_eV": -2.64, "lower_mark_eV": null, "upper_mark_eV": -0.5}, "Sb 5s": {"electrons_per_atom": 1.5, "centre_eV": -9.56, "lower_mark_eV": -10.2, "upper_mark_eV": -8.6}, "Sb 5p": {"electrons_per_atom": 3.9, "centre_eV": -2.73, "lower_mark_eV": -4.2, "upper_mark_eV": -1.5}}, "states_at_the_fermi_level_per_eV_per_atom": 0.25, "mean_states_per_eV_per_atom_in_ranges_from_the_fermi_level": {"−1.5 to 0 eV": 0.23, "−0.3 to 0 eV": 0.22, "0 to 0.3 eV": 0.3, "0 to 1.5 eV": 0.6}, "shares_at_the_fermi_level_percent": {"Zr 4d": 40, "Y 4d": 35, "Sb 5p": 20, "Sb 5s": 1, "the rest": 4}, "states_at_the_fermi_level_per_eV_per_atom_of_its_element": {"Y 4d": 0.22, "Zr 4d": 1.0, "Sb 5s": 0.003, "Sb 5p": 0.1}}, "ground_state": {"method": "r²SCAN+rVV10", "program": "our DFT code", "energy_above_hull_meV_per_atom": 40, "magnetic_order": "none"}, "notes_on_the_results": {"notes": ["Part of Y 4d lies far down, among the s bands, which pull its lower mark down to −8.0 eV, and can pull its centre too, which comes out at −2.88 eV, so neither is given as a value.", "Part of Zr 4d lies far down, among the s bands, which pull its lower mark down to −6.2 eV, so that isn't given as a value.", "Within 1.5 eV of the Fermi level the density of states, per eV and atom and averaged over about 0.1 eV, is highest (0.98) at +1.20 eV. Within 1.5 eV of the Fermi level it is lowest (0.13) at −0.60 eV."]}, "run_times": {"this_property": ["Our DFT code, r²SCAN+rVV10 single point with density of states (10 atoms, 8×8×8 k-mesh, 15×15×15 k-mesh for the density of states): 40 s on 16 vCPUs (AMD EPYC)."]}}